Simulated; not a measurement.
{"series": "The ions of M(CO)5, in the gas", "what_changes": "the central atom, M", "about": "These values are gathered from the members' own records, and the series may have further members that aren't given here. A pair of members is compared in the methods that have both. The methods disagree on it if two put it in opposite orders, each by more than any stated margin, and it's otherwise too close to tell if one is within that margin. Signs are counted likewise. A percentage is null where the mean size is within the margin. Agreement between methods doesn't show that they're right.", "quantities": [{"quantity": "the vertical ionisation energy, in eV", "methods_and_checks": ["Single points in PySCF, in a triple-zeta basis with diffuse functions (quadruple zeta for CCSD(T)), on ωB97X-D3(BJ) structures, with a shared spin–orbit shift and, unless the value is vertical, zero-point energy. A member may never have been made. The check that follows covers only the members that are marked as within it. On 24 measured vertical ionisation energies of transition metals' compounds (d⁰ and d¹⁰ halides and oxides, metallocenes and two carbonyls), ωB97M-V is off by a mean of 0.22 eV (2.3%), which passes the limit of 5% that was set beforehand, as do its trends."], "members": [{"member": "Cr(CO)5", "note": "It's within the check. ωB97M-V lies 0.30 eV outside the other functionals' range for this value, so the main value is unsure. In smaller compounds of transition metals where it did so, CCSD(T) usually lay towards the others.", "ωB97M-V": 7.93, "PBE0-D3(BJ)": 8.23, "r²SCAN-D4": 8.49, "B2GP-PLYP-D3(BJ)": 8.99}, {"member": "Mo(CO)5", "note": "It's within the check. ωB97M-V lies 0.32 eV outside the other functionals' range for this value, so the main value is unsure. In smaller compounds of transition metals where it did so, CCSD(T) usually lay towards the others.", "ωB97M-V": 8.2, "PBE0-D3(BJ)": 8.52, "r²SCAN-D4": 8.64, "B2GP-PLYP-D3(BJ)": 8.59}, {"member": "W(CO)5", "note": "ωB97M-V lies 0.34 eV outside the other functionals' range for this value, so the main value is unsure. In smaller compounds of transition metals where it did so, CCSD(T) usually lay towards the others.", "ωB97M-V": 8.08, "PBE0-D3(BJ)": 8.42, "r²SCAN-D4": 8.53, "B2GP-PLYP-D3(BJ)": 8.45}, {"member": "Mn(CO)5", "note": "ωB97M-V lies 0.36 eV outside the other functionals' range for this value, so the main value is unsure. In smaller compounds of transition metals where it did so, CCSD(T) usually lay towards the others.", "ωB97M-V": 7.48, "PBE0-D3(BJ)": 7.83, "r²SCAN-D4": 8.04, "B2GP-PLYP-D3(BJ)": 8.58}, {"member": "Fe(CO)5", "note": "ωB97M-V is 0.41 eV from CCSD(T) for this value, so the main value is unsure. The double hybrid lies 1.18 eV outside the other functionals' range for this value. Either side may be wrong, as where one determinant describes a species badly.", "ωB97M-V": 8.21, "PBE0-D3(BJ)": 8.44, "r²SCAN-D4": 8.72, "B2GP-PLYP-D3(BJ)": 9.9, "CCSD(T)": 8.61}, {"member": "Ru(CO)5", "ωB97M-V": 8.44, "PBE0-D3(BJ)": 8.6, "r²SCAN-D4": 8.68, "B2GP-PLYP-D3(BJ)": 8.81}], "agreement": {"margin": 0.05, "all methods": {"on_each_member's_sign": {"agree": 6, "disagree": 0}, "on_each_pair's_order": {"agree": 6, "disagree": 6, "too_close_to_tell": 3}}, "PBE0-D3(BJ) against ωB97M-V": {"on_each_member's_sign": {"agree": 6, "disagree": 0}, "on_each_pair's_order": {"agree": 13, "disagree": 0, "too_close_to_tell": 2}, "mean_difference": 0.283, "mean_absolute_difference_as_percent_of_the_mean_size": 3.5, "mean_absolute_difference_in_changes_between_members_as_percent_of_their_mean_size": 22.6}, "r²SCAN-D4 against ωB97M-V": {"on_each_member's_sign": {"agree": 6, "disagree": 0}, "on_each_pair's_order": {"agree": 11, "disagree": 0, "too_close_to_tell": 4}, "mean_difference": 0.46, "mean_absolute_difference_as_percent_of_the_mean_size": 5.7, "mean_absolute_difference_in_changes_between_members_as_percent_of_their_mean_size": 35.1}, "B2GP-PLYP-D3(BJ) against ωB97M-V": {"on_each_member's_sign": {"agree": 6, "disagree": 0}, "on_each_pair's_order": {"agree": 8, "disagree": 5, "too_close_to_tell": 2}, "mean_difference": 0.83, "mean_absolute_difference_as_percent_of_the_mean_size": 10.3, "mean_absolute_difference_in_changes_between_members_as_percent_of_their_mean_size": 164.2}}}, {"quantity": "the adiabatic ionisation energy, in eV", "methods_and_checks": ["Single points in PySCF, in a triple-zeta basis with diffuse functions (quadruple zeta for CCSD(T)), on ωB97X-D3(BJ) structures, with a shared spin–orbit shift and, unless the value is vertical, zero-point energy. A member may never have been made. Each ion has the lowest form that any start reached. Other isomers weren't searched for, and may lie lower. The check that follows covers only the members that are marked as within it. On 23 measured adiabatic ionisation energies of transition metals' compounds (small oxides, carbonyls, Cp compounds and three monofluorides), ωB97M-V is off by a mean of 0.22 eV (2.9%), which passes the limit of 5% that was set beforehand, as do its trends."], "members": [{"member": "Cr(CO)5", "note": "It's within the check. The methods disagree on the spin of Cr(CO)5⁺: the quartet is lower in ωB97M-V, by up to 0.03 eV. The relaxed Cr(CO)5⁺ is taken as the doublet in every method. ωB97M-V lies 0.53 eV outside the other functionals' range for this value, so the main value is unsure. In smaller compounds of transition metals where it did so, CCSD(T) usually lay towards the others.", "ωB97M-V": 7.45, "PBE0-D3(BJ)": 7.98, "r²SCAN-D4": 8.37, "B2GP-PLYP-D3(BJ)": 8.86}, {"member": "Mo(CO)5", "note": "It's within the check. ωB97M-V lies 0.45 eV outside the other functionals' range for this value, so the main value is unsure. In smaller compounds of transition metals where it did so, CCSD(T) usually lay towards the others.", "ωB97M-V": 7.85, "PBE0-D3(BJ)": 8.3, "r²SCAN-D4": 8.49, "B2GP-PLYP-D3(BJ)": 8.41}, {"member": "W(CO)5", "note": "ωB97M-V lies 0.45 eV outside the other functionals' range for this value, so the main value is unsure. In smaller compounds of transition metals where it did so, CCSD(T) usually lay towards the others.", "ωB97M-V": 7.9, "PBE0-D3(BJ)": 8.35, "r²SCAN-D4": 8.53, "B2GP-PLYP-D3(BJ)": 8.39}, {"member": "Mn(CO)5", "note": "It's within the check. ωB97M-V lies 0.50 eV outside the other functionals' range for this value, so the main value is unsure. In smaller compounds of transition metals where it did so, CCSD(T) usually lay towards the others.", "ωB97M-V": 7.08, "PBE0-D3(BJ)": 7.58, "r²SCAN-D4": 7.91, "B2GP-PLYP-D3(BJ)": 8.49}, {"member": "Fe(CO)5", "note": "It's within the check. ωB97M-V's adiabatic ionisation energy is 0.68 eV (8%) below the measured value that our check had for this molecule. CCSD(T) is within 0.03 eV of it. ωB97M-V is 0.65 eV from CCSD(T) for this value, so the main value is unsure. Its own record has more doubts.", "ωB97M-V": 7.3, "PBE0-D3(BJ)": 7.7, "r²SCAN-D4": 8.18, "B2GP-PLYP-D3(BJ)": 9.48, "CCSD(T)": 7.95}, {"member": "Ru(CO)5", "ωB97M-V": 7.39, "PBE0-D3(BJ)": 7.63, "r²SCAN-D4": 7.79, "B2GP-PLYP-D3(BJ)": 7.87}], "agreement": {"margin": 0.05, "all methods": {"on_each_member's_sign": {"agree": 6, "disagree": 0}, "on_each_pair's_order": {"agree": 5, "disagree": 9, "too_close_to_tell": 1}}, "PBE0-D3(BJ) against ωB97M-V": {"on_each_member's_sign": {"agree": 6, "disagree": 0}, "on_each_pair's_order": {"agree": 12, "disagree": 1, "too_close_to_tell": 2}, "mean_difference": 0.428, "mean_absolute_difference_as_percent_of_the_mean_size": 5.7, "mean_absolute_difference_in_changes_between_members_as_percent_of_their_mean_size": 30.1}, "r²SCAN-D4 against ωB97M-V": {"on_each_member's_sign": {"agree": 6, "disagree": 0}, "on_each_pair's_order": {"agree": 12, "disagree": 2, "too_close_to_tell": 1}, "mean_difference": 0.717, "mean_absolute_difference_as_percent_of_the_mean_size": 9.6, "mean_absolute_difference_in_changes_between_members_as_percent_of_their_mean_size": 60.9}, "B2GP-PLYP-D3(BJ) against ωB97M-V": {"on_each_member's_sign": {"agree": 6, "disagree": 0}, "on_each_pair's_order": {"agree": 5, "disagree": 9, "too_close_to_tell": 1}, "mean_difference": 1.09, "mean_absolute_difference_as_percent_of_the_mean_size": 14.5, "mean_absolute_difference_in_changes_between_members_as_percent_of_their_mean_size": 208.4}}}, {"quantity": "the adiabatic electron affinity, in eV", "methods_and_checks": ["Single points in PySCF, in a triple-zeta basis with diffuse functions (quadruple zeta for CCSD(T)), on ωB97X-D3(BJ) structures, with a shared spin–orbit shift and, unless the value is vertical, zero-point energy. A member may never have been made. Each ion has the lowest form that any start reached. Other isomers weren't searched for, and may lie lower. The check that follows covers only the members that are marked as within it. On 36 measured adiabatic electron affinities of transition metals' compounds (mostly oxides and carbonyls, with only two halides), ωB97M-V is off by a mean of 0.20 eV (9.8%), which passes the limit of 12% that was set beforehand, as do its trends."], "members": [{"member": "Cr(CO)5", "note": "It's within the check. In the reference determinant of B2GP-PLYP-D3(BJ), Cr(CO)5⁻ is a mixture of spins (⟨S²⟩ is 1.06, against 0.75 for a pure doublet), which makes B2GP-PLYP-D3(BJ) less sure.", "ωB97M-V": 1.89, "PBE0-D3(BJ)": 2.22, "r²SCAN-D4": 2.42, "B2GP-PLYP-D3(BJ)": 1.79}, {"member": "Mo(CO)5", "note": "It's within the check.", "ωB97M-V": 1.77, "PBE0-D3(BJ)": 2.0, "r²SCAN-D4": 2.14, "B2GP-PLYP-D3(BJ)": 1.96}, {"member": "W(CO)5", "note": "It's within the check.", "ωB97M-V": 2.07, "PBE0-D3(BJ)": 2.26, "r²SCAN-D4": 2.39, "B2GP-PLYP-D3(BJ)": 2.16}, {"member": "Mn(CO)5", "note": "The double hybrid lies 0.91 eV outside the other functionals' range for this value. Either side may be wrong, as where one determinant describes a species badly.", "ωB97M-V": 2.24, "PBE0-D3(BJ)": 2.5, "r²SCAN-D4": 2.76, "B2GP-PLYP-D3(BJ)": 3.66}, {"member": "Fe(CO)5", "note": "Fe(CO)5⁻ has 1 stretched or broken Fe–C bond (3.75 Å). Without the long bond, its pieces are C4FeO4 (Hirshfeld charge -0.98) and CO (Hirshfeld charge -0.02). So this value isn't comparable with an intact ion's. In PBE0-D3(BJ) and r²SCAN-D4 the first search's form of Fe(CO)5⁻ is lower than the one given, by up to 0.23 eV. The double hybrid lies 1.86 eV outside the other functionals' range for this value. Either side may be wrong, as where one determinant describes a species badly. Its own record has more doubts.", "ωB97M-V": 0.68, "PBE0-D3(BJ)": 0.71, "r²SCAN-D4": 0.83, "B2GP-PLYP-D3(BJ)": -1.18, "CCSD(T)": 0.61}, {"member": "Ru(CO)5", "ωB97M-V": 0.56, "PBE0-D3(BJ)": 0.81, "r²SCAN-D4": 1.01, "B2GP-PLYP-D3(BJ)": 0.73}], "agreement": {"margin": 0.05, "all methods": {"on_each_member's_sign": {"agree": 5, "disagree": 1}, "on_each_pair's_order": {"agree": 12, "disagree": 2, "too_close_to_tell": 1}}, "PBE0-D3(BJ) against ωB97M-V": {"on_each_member's_sign": {"agree": 6, "disagree": 0}, "on_each_pair's_order": {"agree": 13, "disagree": 1, "too_close_to_tell": 1}, "mean_difference": 0.215, "mean_absolute_difference_as_percent_of_the_mean_size": 14.0, "mean_absolute_difference_in_changes_between_members_as_percent_of_their_mean_size": 13.6}, "r²SCAN-D4 against ωB97M-V": {"on_each_member's_sign": {"agree": 6, "disagree": 0}, "on_each_pair's_order": {"agree": 13, "disagree": 1, "too_close_to_tell": 1}, "mean_difference": 0.39, "mean_absolute_difference_as_percent_of_the_mean_size": 25.4, "mean_absolute_difference_in_changes_between_members_as_percent_of_their_mean_size": 20.3}, "B2GP-PLYP-D3(BJ) against ωB97M-V": {"on_each_member's_sign": {"agree": 5, "disagree": 1}, "on_each_pair's_order": {"agree": 13, "disagree": 2}, "mean_difference": -0.015, "mean_absolute_difference_as_percent_of_the_mean_size": 41.6, "mean_absolute_difference_in_changes_between_members_as_percent_of_their_mean_size": 136.7}}}, {"quantity": "the peak of the total cross section for ionisation by electrons, in Å²", "methods_and_checks": ["The binary-encounter-Bethe (BEB) model, on PySCF's Hartree–Fock orbitals with its threshold moved to DFT's ionisation energy, or on G₀W₀'s levels from ωB97X-D3(BJ). Both have core potentials beyond Ne. On 1 measured peak cross section of a transition metal's compound, BEB on Hartree–Fock's levels is off by 0.30 Å² (2.0%), but that is too few to judge."], "members": [{"member": "Cr(CO)5", "BEB on Hartree–Fock's levels": 16.5, "BEB on G₀W₀'s levels": 19.3}, {"member": "Mo(CO)5", "BEB on Hartree–Fock's levels": 18.3, "BEB on G₀W₀'s levels": 21.1}, {"member": "W(CO)5", "BEB on Hartree–Fock's levels": 18.5, "BEB on G₀W₀'s levels": 21.2}, {"member": "Mn(CO)5", "BEB on Hartree–Fock's levels": 15.1, "BEB on G₀W₀'s levels": 18.7}, {"member": "Fe(CO)5", "BEB on Hartree–Fock's levels": 15.4, "BEB on G₀W₀'s levels": 18.3}, {"member": "Ru(CO)5", "BEB on Hartree–Fock's levels": 17.3, "BEB on G₀W₀'s levels": 20.3}], "agreement": {"BEB on G₀W₀'s levels against BEB on Hartree–Fock's levels": {"on_each_member's_sign": {"agree": 6, "disagree": 0}, "on_each_pair's_order": {"agree": 14, "disagree": 1}, "mean_difference": 2.97, "mean_absolute_difference_as_percent_of_the_mean_size": 17.6, "mean_absolute_difference_in_changes_between_members_as_percent_of_their_mean_size": 19.6}}}, {"quantity": "the mean static electronic polarisability, in Å³", "methods_and_checks": ["ωB97M-V without its VV10 term, in PySCF, with all electrons in x2c-TZVPPall and diffuse functions. The polarisability is the electronic part alone, from the dipole in small static fields. The check that follows covers only the members that are marked as within it. On 16 measured polarisabilities (of hydrides, halides, three metallocenes and OsO4), ωB97M-V is off by a mean of 0.31 Å³ (3.6%), which passes the limit of 6% that was set beforehand, as do its trends."], "members": [{"member": "Cr(CO)5", "ωB97M-V": 16.8}, {"member": "Mo(CO)5", "ωB97M-V": 18.7}, {"member": "W(CO)5", "ωB97M-V": 19.6}, {"member": "Mn(CO)5", "ωB97M-V": 16.1}, {"member": "Fe(CO)5", "ωB97M-V": 15.2}, {"member": "Ru(CO)5", "ωB97M-V": 16.6}]}]}